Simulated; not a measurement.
{"film": "amorphous In–Ga–Zn oxide (In:Ga:Zn = 3:1:2)", "defect": "an oxygen vacancy", "method": "Plane-wave PAW DFT in VASP 6.6.1, with the potentials In_d, Ga_d_GW, Zn, O and H, at 450 eV, in a periodic amorphous cell of about 72 metal atoms, made self-consistent at the one k-point (¼, ¼, ¼). Each run begins with a rough one in PBEsol, which in a charged cell gives a BRMIX warning, as it starts from neutral atoms. Every run is a single point at a structure that r²SCAN relaxed in our DFT code, in a cell that a learned potential had quenched. A defect's structure is a minimum from a search about one site. It needn't be the lowest there, nor its charge the stable one. The cell has one defect for about 100 O, and a uniform background cancels any charge. Its O are matched to the perfect film's by the least movement, which also names any vacant site, and a distance from the defect is from the nearest of that site and its H. r²SCAN and LAK are meta-GGAs, and HSE06 is a screened hybrid. A quadrupole coupling, as NMR sees it, is C_Q = eQV_zz/h, where V_zz is the largest principal value in size of the electric field gradient at the nucleus, with the atoms at rest and no spin. η is that tensor's asymmetry, from 0 to 1, and near 1 the sign of C_Q means little. Q is 2.85783 for ²H, −25.58 for ¹⁷O, 772 for ¹¹⁵In, 107 for ⁷¹Ga and 122 for ⁶⁷Zn, in mb (Pyykkö, Mol. Phys. 116, 1328, 2018), the last good to 8%. The cores are frozen, so their polarisation is left out. The atoms described are any H, any hydroxyl's O, the nearest metal to any H on metal and, where electrons are trapped, the nearby metal or pair of metals whose spheres gain most s electrons in r²SCAN. Beside an H, those must also match the metals that hold the electrons in our DFT code. If that leaves no O or no metal, the most changed one is added, which is that within 4 Å whose 1s level the defect moves most, up or down. In, Ga and Zn count as bonded to O within 2.65, 2.35 and 2.5 Å, and to H within 2.45, 2.2 and 2.25, and H to O within 1.3.", "film's_making": "The film is modelled by 7 cubic, periodic and stoichiometric cells of 168 atoms, with no surface and no hydrogen of their own. A learned potential cooled each from a melt, at 10 K/ps from 1,900 to 700 K, at no pressure. 1 more of this film's cells was dropped for beginning to crystallise. r²SCAN relaxed the cells to zero pressure, though a cube keeps a shear stress of about 1 GPa, and aged them: it put a vacancy (neutral, and +2) or a proton at each O, or a hydride beside each metal atom, relaxed, undid that and relaxed again, and kept any form that was over 0.04 eV lower with no O–O or metal–metal bond. A wider search can still find lower ones. A sputtered or ALD film isn't made so, and its structure may differ.", "known_errors": "Against PySCF's r²SCAN with all electrons in 11 small molecules, the gradients at In, Ga and Zn were on average 10 to 12% too small with the usual potentials, and 2 to 4% with semicore ones, which free the next s and p shells. With either they were about 4% too small at O, and 3% too large at H. In four cells of amorphous InGaZnO₄, semicore potentials raised In's by 10%, Ga's by 9% and Zn's by 4%. No value here is corrected for that. In five defects' cells with the usual potentials, a cutoff of 600 eV or four k-points moved an element's in r²SCAN by under 1% on average. No larger cell was tried, and no second code has repeated a film.", "lab_check": "Against seven measured couplings of Zn, Ga and O in crystalline oxides and hydroxides, r²SCAN's median miss was 20%, which misses our bar of 15%, LAK's 20% and HSE06's 18%. r²SCAN's were 20 to 26% too small at three Ga, 43% at the one Zn, and up to 17% too large at three O. With semicore potentials, which we tried afterwards, its median miss was 18%. We found none at In or H, or in a film.", "series": "Quadrupole couplings: oxygen vacancies in amorphous In–Ga–Zn oxide (In:Ga:Zn = 3:1:2)", "cell": {"name": "cell 4, site 155", "atoms_with_no_defect": "In36 Ga12 Zn24 O96", "side_Å": 12.93, "film's_density_g/cm³": 6.19}, "charge": "+2", "metals_about_the_vacant_site_in_the_perfect_film": "In3Zn", "atoms_within_4_Å_of_the_defect_or_described_below,_by_their_numbers_in_this_cell,_xyz_in_Å": "the vacant site: 0.00 0.00 0.00; O 123: 0.58 0.27 -1.62; O 87: -1.36 -1.14 0.05; Zn 50: 0.50 -1.56 -0.87; In 8: -1.38 0.78 -0.97; O 143: 0.15 2.02 0.55; In 25: 1.74 1.81 -0.84; In 1: -1.32 -1.48 2.07; O 145: -0.33 0.16 2.95; In 17: 1.26 1.35 2.38; O 163: 2.58 -1.66 -0.77; O 106: -2.61 1.95 0.29; O 124: 2.89 1.36 0.98; O 121: -0.64 -2.13 -2.51; O 114: 0.56 -3.50 -0.33; Zn 51: 3.52 -0.60 0.78; O 94: -2.96 -0.22 -2.24; In 22: -1.35 3.27 1.36; O 137: -1.59 2.08 -2.74; O 107: -3.07 -0.14 2.47; O 80: 0.05 -2.93 2.63", "about_this_form": ["The perfect film here is a lower form of the cell, to which the search for this defect led."], "nuclei": [{"nucleus": "¹⁷O of atom 124", "is": "the most changed O within 4 Å", "neighbours_(and_how_many_O_each_metal_has)": "Zn at 2.07 Å (4 O), In at 2.15 Å (5 O), In at 2.20 Å (5 O), In at 2.25 Å (5 O)", "from_the_defect_Å": 3.34, "in_the_perfect_film": "Zn at 1.95 Å (4 O), In at 2.03 Å (5 O), In at 2.09 Å (5 O)", "moved_from_there_Å": 0.27, "in_the_perfect_film_in_r²SCAN": {"C_Q_MHz": 4.23, "η": 0.32}, "C_Q_MHz": {"r²SCAN": 2.26, "LAK": 2.19, "HSE06": 2.31}, "η": {"r²SCAN": 0.3, "LAK": 0.37, "HSE06": 0.21}}, {"nucleus": "¹¹⁵In of atom 17", "is": "the most changed metal within 4 Å", "neighbours": "O at 2.07, 2.12, 2.15, 2.23 and 2.28 Å; nearest metal In at 3.28 Å", "from_the_defect_Å": 3.01, "in_the_perfect_film": "O at 2.08, 2.09, 2.09, 2.12 and 2.30 Å; nearest metal In at 3.03 Å", "moved_from_there_Å": 0.41, "in_the_perfect_film_in_r²SCAN": {"C_Q_MHz": -110, "η": 0.34}, "C_Q_MHz": {"r²SCAN": 281, "LAK": 278, "HSE06": 295}, "η": {"r²SCAN": 0.36, "LAK": 0.36, "HSE06": 0.36}}], "other_atoms_within_4_Å": {"columns": "the atom (and its neighbours), its distance from the defect in Å, C_Q in MHz in the perfect film in r²SCAN, the same here in r²SCAN, LAK and HSE06, and η here in r²SCAN", "rows": ["O 123 (In3Zn, was In3Ga) 1.74 1.53 -1.99 -1.90 -2.10 0.25", "O 87 (In2Zn, was In4) 1.78 -3.34 -3.21 -2.95 -3.50 0.54", "Zn 50 (5 O, was 4 O) 1.85 26.4 25.1 25.7 25.0 0.56", "In 8 (6 O, was 5 O) 1.86 -212 182 181 191 0.67", "O 143 (In4) 2.10 -2.64 3.02 2.72 3.26 0.75", "In 25 (5 O) 2.65 -317 373 368 391 0.64", "In 1 (5 O) 2.87 -295 -155 -154 -164 0.64", "O 145 (In3) 2.97 4.98 5.56 5.19 5.85 0.46", "O 163 (InGaZn2) 3.16 -2.64 -3.36 -3.34 -3.41 0.76", "O 106 (In2Ga) 3.27 5.13 3.68 3.38 3.90 0.13", "O 121 (InZn3) 3.35 1.60 2.68 2.58 2.79 0.75", "O 114 (In3Zn) 3.56 2.38 -2.21 -2.07 2.34 0.94", "Zn 51 (4 O) 3.66 26.1 -26.1 -26.3 -27.3 0.43", "O 94 (In3Zn) 3.71 1.60 -2.26 -2.15 -2.39 0.39", "In 22 (5 O) 3.79 -259 -313 -311 -331 0.61", "O 137 (In3Ga) 3.79 3.42 4.11 3.92 4.29 0.34", "O 107 (In3Ga) 3.94 3.09 2.36 2.24 2.46 0.93", "O 80 (In2Ga) 3.94 6.02 5.66 5.21 5.94 0.11"]}, "run_times": ["r²SCAN ground state, with core levels and field gradients, in VASP, 2 runs (167 to 168 atoms): 515 to 606 s each on 16 vCPUs (AMD EPYC).", "LAK ground state, with core levels and field gradients, in VASP (167 atoms): 695 s on 16 vCPUs (Intel Xeon).", "HSE06 ground state, with core levels and field gradients, in VASP (167 atoms): 2,599 s on 16 vCPUs (Intel Xeon)."]}